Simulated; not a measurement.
{"formula": "C8H5F", "space_group": "P2_1/c", "property": "band gap", "method": {"name": "HSE06, without phonons or spin–orbit coupling, but for the values that name the coupling", "program": "dft", "known_error": "In our tests on crystals of molecules or rare-gas atoms, HSE06's gap was 2 to 4.6 eV narrower than our G₀W₀'s and 3.8 narrower than one measured band gap, though 0.3 above one edge of absorption."}, "notes": ["Coordinates of k are in the reciprocal axes of the conventional cell."], "values": {"band_gap_eV": 4.51, "gap_type": "indirect", "valence_top_at": "zone-boundary point k = (0.5, 0, 0)", "conduction_bottom_at": "Γ", "least_direct_gap_eV": 4.59, "least_direct_gap_at": "Γ", "band_gap_with_spin_orbit_eV": 4.51}, "structure": {"cell": {"a": 7.047, "b": 6.509, "c": 12.879, "beta": 100.94}, "sites": [["C", "4e", 0.0057, 0.1445, 0.1646], ["C", "4e", 0.1221, 0.2278, 0.6501], ["C", "4e", 0.201, 0.6224, 0.1029], ["C", "4e", 0.26, 0.0781, 0.634], ["C", "4e", 0.3355, 0.7313, 0.5873], ["C", "4e", 0.4076, 0.0166, 0.366], ["C", "4e", 0.457, 0.1291, 0.6491], ["C", "4e", 0.4722, 0.2118, 0.3967], ["H", "4e", 0.0492, 0.6626, 0.0905], ["H", "4e", 0.0954, 0.5297, 0.323], ["H", "4e", 0.2554, 0.521, 0.8551], ["H", "4e", 0.292, 0.5765, 0.5629], ["H", "4e", 0.503, 0.216, 0.1723], ["F", "4e", 0.3406, 0.1455, 0.9121]], "relaxed_in": "r²SCAN+rVV10", "starting_structure": "a measured one from the Crystallography Open Database"}, "ground_state": {"method": "r²SCAN+rVV10", "program": "dft", "energy_above_hull_meV_per_atom": 350, "band_gap_eV": 3.77, "magnetic_order": "none"}, "notes_on_the_results": {"notes": ["Spin–orbit coupling doesn't change the gap in r²SCAN on this structure, and so is taken not to change HSE06's.", "The remaining notes are on the crystal's structure and ground state.", "Its volume ends 5% smaller than in the measured structure from which it began. The calculation leaves out thermal and zero-point expansion."]}, "run_times": {"this_property": ["HSE06 single point with band energies (56 atoms, 12 k-points, bands at 7 k-points): 32 s on 16 vCPUs (Intel Xeon).", "r²SCAN single point, 2 runs (56 atoms): 9 s (18 k-points) and 19 s (72 k-points) on 16 vCPUs (Intel Xeon).", "r²SCAN single point with band energies, 3 runs (56 atoms, 18 k-points): from 13 s (bands at 21 k-points) to 21 s (bands at 56 k-points) on 16 vCPUs (Intel Xeon), summing to 48 s.", "r²SCAN+SOC single point with band energies (56 atoms, 18 k-points, with a search for the band edges over many further k-points): 22 s on 16 vCPUs (Intel Xeon).", "Together these used 35 vCPU-minutes.", "Of these, the runs added for a study of the band edges with spin–orbit coupling (methods run: r²SCAN, r²SCAN+SOC) used 26 vCPU-minutes.", "A calculation may also rest on runs that weren't added for it."]}}